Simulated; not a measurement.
{"formula": "SrPd3Tl2", "space_group": "P6/mmm", "property": "plasma frequency and Fermi velocity", "method": {"name": "r²SCAN", "program": "The DFT code and BoltzTraP2 26.3.1", "known_error": "In our tests on 28 metals, its plasma frequencies missed the measured ones by 13% in the median and were mostly too high, most of all in the magnets Fe and FeSn, at 1.7 and 2.6 times the measured."}, "notes": ["BoltzTraP2 interpolated the bands from 832 irreducible k-points. The sums over the Fermi surface are at 300 K, without spin–orbit coupling. The plasma frequency is Drude's, unscreened. All electrons are taken to have one mean free path λ, which isn't calculated. Correlations that make electrons heavier are left out."], "caution": "The crystal's structure or ground state is in some doubt; see the notes after the results.", "values": {"plasma_frequency_eV": 4.97, "rms_fermi_velocity_1e5_m_per_s": 10.0, "resistivity_times_mean_free_path_1e-16_ohm_m2": 21.6, "lowest_plasma_frequency_eV": 2.71, "highest_plasma_frequency_eV": 7.7, "resistivity_times_mean_free_path_along_best_axis_1e-16_ohm_m2": 9.68, "resistivity_times_mean_free_path_along_worst_axis_1e-16_ohm_m2": 56.5}, "structure": {"cell": {"a": 5.895, "c": 4.367}, "sites": [["Sr", "1a", 0, 0, 0], ["Pd", "3g", 0.5, 0, 0.5], ["Tl", "2c", "1/3", "2/3", 0]], "relaxed_in": "r²SCAN", "starting_structure": "a calculated one from the Alexandria database"}, "ground_state": {"method": "r²SCAN", "program": "dft", "energy_above_hull_meV_per_atom": 23, "magnetic_order": "none"}, "notes_on_the_results": {"notes": ["The plasma frequency is 2.71 eV in the ab plane and 7.70 along c, with a root mean square of 4.97. On their own k-mesh, these sums have 0.21 states per eV and atom at the Fermi level.", "The resistivity times λ is 56.5 × 10⁻¹⁶ Ω m² in the ab plane and 9.68 along c, with a harmonic mean of 21.6.", "The remaining notes are on the crystal's structure and ground state.", "The crystal lies 23 meV per atom above another structure of this formula, one from our own calculations in space group P6mm."]}, "run_times": {"this_property": ["r²SCAN single point with band energies, 2 runs (6 atoms, 441 k-points): 12 s (bands at 60 k-points) and 20 s (bands at 128 k-points) on 4 vCPUs (Intel Xeon).", "r²SCAN single point with band energies, 5 runs (6 atoms, 441 k-points): from 6 s (bands at 330 k-points) to 18 s (bands at 320 k-points) on 16 vCPUs, summing to 66 s.", "BoltzTraP2, band interpolation and Boltzmann transport, 4 runs (6 atoms, 4 bands): from 8 s (60 irreducible k-points) to 12 s (832 irreducible k-points) on 4 vCPUs (AMD EPYC), summing to 38 s.", "Together these used 22 vCPU-minutes."]}}